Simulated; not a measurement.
{"formula": "Tl2AlF5", "space_group": "Cmcm", "property": "quasiparticle band gap", "method": {"name": "G₀W₀ from r²SCAN, without phonons or spin–orbit coupling, but for the values that name the coupling", "program": "dft", "known_error": "In our tests on nine simple compounds of Tl, Pb or Bi, G₀W₀ from r²SCAN was 0.3 eV too wide on average with spin–orbit coupling."}, "notes": ["Whether the gap is direct is left open, since the calculated cell is nearly 2 copies of a smaller one, whose bands it folds together.", "For the gap with spin–orbit coupling, each band edge is moved as the coupling moves it in r²SCAN.", "Excitons absorb light below this gap: in our calculations on halides by 0.1 eV in a network with a narrow gap, as in PbI₂, and by 0.5 to 2.3 eV where the gap is wide or the complexes are separate, as in NaCl, LiF and Cs₂TiBr₆.", "The DFT code gives the quasiparticle levels, and our own scripts extrapolate them in plane waves and k-points and interpolate them onto a denser mesh of k-points."], "caution": "The crystal's structure or ground state is in some doubt; see the notes after the results.", "structure": {"cell": {"a": 8.831, "b": 8.831, "c": 7.456}, "sites": [["Tl", "8g", 0.2494, 0.252, 0.25], ["Al", "4a", 0, 0, 0], ["F", "4c", 0, 0.0042, 0.25], ["F", "8e", 0.203, 0, 0], ["F", "8f", 0, 0.203, 0.5048]], "relaxed_in": "r²SCAN", "starting_structure": "a measured one from the Crystallography Open Database"}, "values": {"band_gap_eV": 6.94, "gap_type": null, "least_direct_gap_eV": null, "numerical_error_eV": 0.1, "quasiparticle_weight_at_valence_top": 0.82, "quasiparticle_weight_at_conduction_bottom": 0.87, "gap_between_the_same_states_in_r²SCAN_eV": 4.25, "gap_between_the_same_states_with_bare_exchange_eV": 11.0, "band_gap_with_spin_orbit_eV": 6.79}, "ground_state": {"method": "r²SCAN", "program": "dft", "energy_above_hull_meV_per_atom": 12, "band_gap_eV": 4.25, "band_gap_with_spin_orbit_eV": 4.11, "magnetic_order": "none"}, "notes_on_the_results": {"notes": ["On 16 k-points, with the screening and the empty bands cut off at 100 eV, G₀W₀'s gap is an unconverged 6.46 eV. Extrapolating the mesh, from 8 and 16 points, changes that by +0.01 eV. Extrapolating the basis, by runs with harder PAW files and cutoffs of up to 260 eV on a coarser mesh, and by a remainder that is fitted to higher cutoffs in small cells, changes it by +0.47 eV. The numerical error is about ±0.10 eV, mostly from the basis.", "The remaining notes are on the crystal's structure and ground state.", "The crystal's relaxation moved far from the starting structure.", "Its volume ends 6% smaller and its cell's b ends 12% shorter than in the measured structure from which it began, which is beyond the usual error.", "The crystal's structure is within 0.1 Å of space group P4/mmm."]}, "run_times": {"this_property": ["G₀W₀@r²SCAN quasiparticle energies with their ground state, 5 runs (16 atoms): from 19 s (2 k-points, 724 bands, 100 eV screening cutoff) to 1.8 min (2 k-points, 1,487 bands, 165 eV screening cutoff) on 4 vCPUs (Intel Xeon), summing to 5.3 min.", "G₀W₀@r²SCAN quasiparticle energies with their ground state (16 atoms, 2 k-points, 2,856 bands, 260 eV screening cutoff): 77 s on 16 vCPUs (Intel Xeon).", "r²SCAN single point with band energies (16 atoms, 32 k-points, bands at 4 k-points): 14 s on 4 vCPUs (Intel Xeon).", "r²SCAN+SOC single point with band energies (16 atoms, 32 k-points, with a search for the band edges over many further k-points): 10 s on 16 vCPUs (AMD EPYC).", "Together these used 45 vCPU-minutes."]}}